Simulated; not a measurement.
{"formula": "MgBeTe2", "space_group": "P-4m2", "property": "electronic permittivity and Born charges", "method": {"name": "HSE06 perturbation theory, with the ions held, on the structure from r²SCAN+rVV10", "program": "dft", "known_error": "In our tests of HSE06 on 19 crystals without moments, the electronic permittivity was typically 2% from the measured one, and at worst 35% too low."}, "notes": ["The indices and the reflectance, at normal incidence, hold well below the gap and above the vibrations, and the polarisability is by Clausius and Mossotti's relation. A single permittivity is a mean over directions, and the single index and the reflectance follow from the mean electronic permittivity. The principal indices are listed lowest first, and the birefringence is their spread.", "Tensors have x along a and y in the plane of a and b, and a Born tensor is that of the atom at its site's listed position, with a row for each direction of the field.", "The structure's stability wasn't tested in HSE06.", "The values leave out spin–orbit coupling.", "The remaining notes are on the crystal's structure and ground state.", "The gap in r²SCAN+rVV10 is typically 20 to 30% too narrow, by our tests.", "With spin–orbit coupling a gap in r²SCAN+rVV10 is usually too narrow, so it needn't be nearer the real one than the gap without."], "values": {"electronic_permittivity": 5.91, "refractive_index": 2.43, "principal_refractive_indices": [2.427, 2.432, 2.432], "birefringence": 0.005, "reflectance_below_the_gap": 0.174, "electronic_polarisability_Å3_per_formula_unit": 16.4, "electronic_permittivity_tensor": [[5.91, 0, 0], [0, 5.91, 0], [0, 0, 5.89]], "born_charges_e": [{"site": "Mg", "mean": 1.91, "tensor": [[1.7, 0, 0], [0, 1.7, 0], [0, 0, 2.34]]}, {"site": "Be", "mean": 1.68, "tensor": [[1.88, 0, 0], [0, 1.88, 0], [0, 0, 1.28]]}, {"site": "Te", "mean": -1.79, "tensor": [[-2.07, 0, 0], [0, -1.51, 0], [0, 0, -1.81]]}]}, "structure": {"cell": {"a": 4.203, "c": 6.247}, "sites": [["Mg", "1a", 0, 0, 0], ["Be", "1c", 0.5, 0.5, 0.5], ["Te", "2g", 0, 0.5, 0.2847]], "relaxed_in": "r²SCAN+rVV10", "starting_structure": "a calculated one from the Alexandria database"}, "ground_state": {"method": "r²SCAN+rVV10", "program": "dft", "energy_above_hull_meV_per_atom": 69, "magnetic_order": "none"}, "run_times": {"this_property": ["HSE06 single point (4 atoms, 36 k-points): 13 s on 16 vCPUs (AMD EPYC).", "HSE06 DFPT permittivity and Born charges with their ground state (4 atoms, 36 k-points, further k-points of its own for the field's response): 49 s on 16 vCPUs (AMD EPYC).", "Together these used 17 vCPU-minutes."]}}